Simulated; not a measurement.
{"series": "Capture at the (-5/-6) level of W on a cation's site, in several hosts", "what_changes": "the host", "about": "These values are gathered from the members' own records, and the series may have further members that aren't given here. A pair of members is compared in the methods that have both. The methods disagree on it if two put it in opposite orders, each by more than any stated margin, and it's otherwise too close to tell if one is within that margin. Signs are counted likewise. A percentage is null where the mean size is within the margin. Agreement between methods doesn't show that they're right.", "quantities": [{"quantity": "the level above the valence band, in eV", "methods_and_checks": ["DFT, in supercells of 120 to 224 sites, with the screened hybrid HSE06, r²SCAN with 1/ε∞ of exact exchange (DD-r²SCAN), the middle-range hybrid HISS and plain r²SCAN. Each has its own band edges and its own curves, along the line between the two charges' minima. A small v is a vacancy. HSE06's levels passed their lab check, missing 55 measured ones, mostly in Si, Ge and GaN, by 0.13 eV on average (10% of the gap), while HISS's and r²SCAN's failed it. HSE06's differences within a host missed by 0.14 eV, nearly their own mean size, its only three in oxides were about 0.4 eV too shallow, and no gate oxide or silicon nitride was checked."], "members": [{"member": "W_Hf in Hf₀.₅Zr₀.₅O₂ in hafnia's polar orthorhombic form, with Hf and Zr in alternate (001) planes", "note": "-5 is never the stable charge. Its own record has further notes. It's outside the gap in r²SCAN. The search for starts, in HSE06 or r²SCAN, met a state well under its own lowest W_Hf(-6), at this charge or another, in which the host had rearranged further or another defect had formed. That state wasn't taken as a start.", "HSE06": 5.46, "DD-r²SCAN": 5.99, "HISS": 6.36, "r²SCAN": 4.68}, {"member": "W_Hf in polar orthorhombic HfO₂", "note": "-5 is never the stable charge. Its own record has further notes. It's outside the gap in r²SCAN. The search for starts, in HSE06 or r²SCAN, met a state well under its own lowest W_Hf(-6), at this charge or another, in which the host had rearranged further or another defect had formed. That state wasn't taken as a start.", "HSE06": 5.78, "DD-r²SCAN": 6.31, "HISS": 6.64, "r²SCAN": 4.99}], "agreement": {"margin": 0.03, "all methods": {"on_each_member's_sign": {"agree": 2, "disagree": 0}, "on_each_pair's_order": {"disagree": 0}}, "DD-r²SCAN against HSE06": {"on_each_member's_sign": {"agree": 2, "disagree": 0}, "on_each_pair's_order": {"disagree": 0}, "mean_difference": 0.53, "mean_absolute_difference_as_percent_of_the_mean_size": 9.4, "mean_absolute_difference_in_changes_between_members_as_percent_of_their_mean_size": 0.0}, "HISS against HSE06": {"on_each_member's_sign": {"agree": 2, "disagree": 0}, "on_each_pair's_order": {"disagree": 0}, "mean_difference": 0.88, "mean_absolute_difference_as_percent_of_the_mean_size": 15.7, "mean_absolute_difference_in_changes_between_members_as_percent_of_their_mean_size": 12.5}, "r²SCAN against HSE06": {"on_each_member's_sign": {"agree": 2, "disagree": 0}, "on_each_pair's_order": {"disagree": 0}, "mean_difference": -0.785, "mean_absolute_difference_as_percent_of_the_mean_size": 14.0, "mean_absolute_difference_in_changes_between_members_as_percent_of_their_mean_size": 3.1}}}, {"quantity": "the mean of the two charges' relaxation energies, in eV", "methods_and_checks": ["DFT, in supercells of 120 to 224 sites, with the screened hybrid HSE06, r²SCAN with 1/ε∞ of exact exchange (DD-r²SCAN), the middle-range hybrid HISS and plain r²SCAN. Each has its own band edges and its own curves, along the line between the two charges' minima. A small v is a vacancy. These missed their lab check: 20 in HSE06, mostly in GaN, were too large by 0.17 eV on average (53% of their mean), as an offset and not a factor, though changes within a host were good to 28%."], "members": [{"member": "W_Hf in Hf₀.₅Zr₀.₅O₂ in hafnia's polar orthorhombic form, with Hf and Zr in alternate (001) planes", "note": "-5 is never the stable charge. Its own record has further notes. In r²SCAN the relaxation energy of W_Hf(-6) is from a calculated point that the curves leave out, where the carrier has partly spread.", "HSE06": 1.09, "DD-r²SCAN": 1.12, "HISS": 1.18, "r²SCAN": 0.91}, {"member": "W_Hf in polar orthorhombic HfO₂", "note": "-5 is never the stable charge. Its own record has further notes.", "HSE06": 1.14, "DD-r²SCAN": 1.18, "HISS": 1.22, "r²SCAN": 1.02}], "agreement": {"margin": 0.03, "all methods": {"on_each_member's_sign": {"agree": 2, "disagree": 0}, "on_each_pair's_order": {"disagree": 0}}, "DD-r²SCAN against HSE06": {"on_each_member's_sign": {"agree": 2, "disagree": 0}, "on_each_pair's_order": {"disagree": 0}, "mean_difference": 0.035, "mean_absolute_difference_as_percent_of_the_mean_size": 3.1, "mean_absolute_difference_in_changes_between_members_as_percent_of_their_mean_size": 20.0}, "HISS against HSE06": {"on_each_member's_sign": {"agree": 2, "disagree": 0}, "on_each_pair's_order": {"disagree": 0}, "mean_difference": 0.085, "mean_absolute_difference_as_percent_of_the_mean_size": 7.6, "mean_absolute_difference_in_changes_between_members_as_percent_of_their_mean_size": 20.0}, "r²SCAN against HSE06": {"on_each_member's_sign": {"agree": 2, "disagree": 0}, "on_each_pair's_order": {"disagree": 0}, "mean_difference": -0.15, "mean_absolute_difference_as_percent_of_the_mean_size": 13.5, "mean_absolute_difference_in_changes_between_members_as_percent_of_their_mean_size": 120.0}}}, {"quantity": "the classical barrier to capturing an electron, in eV, where the level is in the gap and the curves give one under 2.5", "methods_and_checks": ["DFT, in supercells of 120 to 224 sites, with the screened hybrid HSE06, r²SCAN with 1/ε∞ of exact exchange (DD-r²SCAN), the middle-range hybrid HISS and plain r²SCAN. Each has its own band edges and its own curves, along the line between the two charges' minima. A small v is a vacancy. These missed their lab check: half of 16 in HSE06 were 0.12 to 2.3 eV where the measured activation energy is under 0.09, so a high one doesn't show that the real capture is slow."], "members": [{"member": "W_Hf in Hf₀.₅Zr₀.₅O₂ in hafnia's polar orthorhombic form, with Hf and Zr in alternate (001) planes", "note": "-5 is never the stable charge. Its own record has further notes."}, {"member": "W_Hf in polar orthorhombic HfO₂", "note": "-5 is never the stable charge. Its own record has further notes."}]}]}